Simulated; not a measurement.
{"material": "amorphous SiO₂/largely crystalline HfO₂ with an oxide layer of Ag", "family": "dipole layers between amorphous silica and largely crystalline hafnia", "design": {"dopant": "Ag", "codopant": null, "share": 50}, "added_cations_1e14_per_cm2": {"Ag": 7.26}, "method": "Learned potentials made this structure. NEP89 quenched the two films, and PET-MAD relaxed them, and then, with every mass set to 25 u, melted the middle of the stack at 5000 K, held it at 3200 K for 4.5 ps, cooled it to 1400 K in 9 ps and then to 100 K, and relaxed it. r²SCAN at 500 eV (PAW, Γ point, dipole correction) then relaxed it for up to 12 steps, towards 0.12 eV/Å. Atoms tagged 0 stayed where the potentials put them, and those tagged 2 moved as one body. The undoped stacks' and crystalline oxides' values were calculated beforehand in the DFT code, with the same PAW files. A threshold shift is the vacuum step of a blank, which is the same stack with a layer of HfO₂, less this stack's.", "check_against_measurements": "This method missed its check: for six elements, differences between mean shifts were 0.32 V off, where 0.25 was allowed and predicting no change gives 0.44. That supports a large change's direction, and not its size. The other quantities are unchecked. No measured shift was compared for Ag.", "limits": "There is no silicon channel, gate metal or fixed charge, and the layer was put at the interface by hand. The potentials have no explicit long-range electrostatics. PET-MAD's energies favour large dipoles more than r²SCAN's do, so it probably exaggerates differences between layers. The slab's free faces can set its gap. The melt's height is fixed by an assumed volume for each oxide, which the added thickness mostly repeats.", "note": "This is one small glass. Its step scatters from glass to glass by 0.6 to 1.2 V, depending on the layer, so only the mean of many is a prediction. A state's shares are as the DFT code divides it among the atoms, and another division would give other shares.", "zero_of_the_shifts": "The blank only adds HfO₂ to HfO₂, which should shift nothing, yet its vacuum step lies 0.26 ± 0.05 V from that of the stack with no layer, for an unknown cause. So the zero of these shifts is unsure by about that much, and those from the blank were mostly more negative than the measured ones.", "threshold_shift_of_all_cells_V": {"mean": -0.943, "standard_error": 0.082, "cells": 121, "mean_from_the_stack_with_no_layer": -0.669}, "r2SCAN": {"vacuum_step_hafnia_less_silica_eV": 0.244, "slab_gap_eV": 1.466, "highest_filled_state_shares": {"Si": 0.01, "O": 0.4, "Hf": 0.04, "Ag": 0.56}, "lowest_empty_state_shares": {"Si": 0.05, "O": 0.39, "Hf": 0.03, "Ag": 0.53}, "threshold_shift_V": -1.095, "largest_force_left_eV_per_angstrom": 0.865, "dopants": {"Ag": {"effective_coordination_number": 2.52, "oxygen_bond_angstrom": 2.235, "share_of_its_oxygens_on_Si": 0.44, "share_of_its_oxygens_on_Hf": 0.62}}, "Si_O_Si_bridges": 45, "oxygens_on_one_Si": 5, "O_O_bonds": 0}, "structure_from_the_learned_potentials": {"cell_angstrom": [10.5, 10.5, 29.0], "elements": "Si O Si O O O O O O Si O O O O Si Si O Si O Si O O O O Si O Si Si O O Si O O Si Si Si O O O Si O Si O O O Si Si Si Si O O O O O O O O O O O Si Si O O Si O O Si O O O O O O O Hf Hf O O Hf O O O Hf O O Hf O Hf O O Hf O Hf O O Hf Hf O O Hf O O Hf O O O O Hf Hf Hf O O O O O Hf O Hf O O O O O O O O Hf Hf O O O Hf Hf Hf O O O O O O Hf Hf O Ag Ag Ag O Ag O Ag Ag O O Ag Ag", "tags": "000101000011010100011110011110011111011001010010000110010001110111100011112121111121212121212111112212112121222211122122222112111221221212221222111111111111", "positions_angstrom": [[9.522, 5.212, 6.633], [1.116, 10.161, 7.844], [8.882, 2.516, 6.626], [1.576, 10.043, 11.841], [2.77, 6.05, 5.801], [8.261, 2.721, 12.736], [8.828, 3.955, 5.849], [6.67, 3.954, 9.199], [2.35, 8.626, 5.919], [1.227, 9.735, 6.254], [0.386, 8.065, 13.121], [9.6, 9.165, 15.21], [7.623, 1.512, 6.359], [4.5, 8.205, 10.356], [9.323, 7.994, 6.573], [3.396, 4.427, 9.369], [2.025, 3.406, 5.538], [4.542, 7.228, 9.084], [2.175, 1.933, 7.589], [2.809, 0.449, 11.283], [8.912, 1.343, 10.602], [0.833, 1.876, 9.744], [2.594, 1.994, 11.714], [5.944, 7.46, 8.265], [6.15, 8.318, 6.885], [4.18, 10.344, 11.852], [9.443, 8.224, 13.916], [9.812, 7.886, 9.651], [2.845, 0.308, 9.667], [8.635, 5.38, 8.001], [1.447, 2.0, 6.132], [7.188, 9.863, 10.796], [6.243, 2.207, 11.135], [7.046, 9.666, 12.422], [9.169, 2.718, 11.406], [1.463, 2.841, 10.922], [1.71, 0.561, 5.411], [4.259, 3.102, 9.652], [5.827, 8.58, 12.648], [3.375, 7.465, 6.369], [9.518, 6.581, 5.791], [6.639, 2.196, 12.752], [7.717, 8.217, 6.465], [4.277, 5.745, 9.704], [3.365, 7.484, 7.994], [2.111, 4.739, 6.514], [1.743, 8.929, 13.027], [8.258, 4.146, 8.976], [6.875, 0.624, 7.526], [3.033, 4.495, 7.81], [9.944, 7.774, 8.079], [6.768, 0.59, 13.115], [0.191, 2.996, 11.929], [5.924, 9.937, 6.978], [8.842, 2.826, 8.224], [9.683, 9.401, 10.11], [4.935, 7.755, 5.914], [0.576, 4.932, 7.013], [10.242, 9.147, 5.885], [9.816, 6.68, 10.571], [8.437, 10.448, 9.963], [5.798, 2.663, 9.663], [5.98, 1.523, 8.518], [8.877, 6.737, 14.25], [4.407, 8.725, 11.876], [8.878, 4.042, 10.48], [8.41, 8.98, 12.899], [1.67, 0.915, 8.741], [10.326, 1.927, 6.254], [8.086, 10.448, 8.371], [2.069, 4.217, 10.317], [3.11, 8.071, 12.628], [8.506, 5.068, 19.952], [4.594, 8.601, 18.846], [1.45, 4.62, 23.584], [1.34, 1.544, 18.097], [8.455, 6.064, 22.054], [6.686, 0.16, 17.909], [5.048, 0.305, 20.001], [10.31, 9.408, 19.632], [1.068, 1.394, 16.044], [1.379, 5.641, 19.998], [6.698, 2.229, 21.578], [10.335, 4.262, 19.478], [1.443, 2.176, 23.522], [9.906, 7.823, 18.594], [3.199, 3.472, 23.161], [1.302, 7.752, 16.405], [6.7, 3.479, 23.165], [10.446, 5.272, 17.796], [4.953, 9.87, 23.581], [3.233, 4.644, 19.538], [10.197, 7.472, 21.564], [3.141, 9.867, 19.367], [8.421, 2.212, 16.165], [1.276, 0.466, 19.93], [8.455, 1.303, 17.838], [5.261, 1.735, 18.281], [6.703, 10.199, 21.768], [8.456, 9.876, 23.579], [6.64, 4.398, 19.508], [3.203, 4.943, 21.769], [1.668, 8.415, 19.547], [6.569, 9.431, 19.502], [10.2, 10.198, 21.757], [5.063, 5.82, 19.946], [3.198, 2.222, 21.573], [10.143, 10.475, 17.81], [4.953, 0.813, 22.059], [10.203, 8.725, 23.147], [1.451, 0.81, 22.046], [10.192, 2.226, 21.567], [3.193, 6.005, 18.079], [1.801, 3.383, 18.907], [8.438, 10.337, 19.907], [8.451, 2.184, 23.53], [4.953, 6.061, 22.058], [6.951, 7.774, 18.527], [3.204, 8.724, 23.151], [6.713, 7.477, 21.572], [3.206, 7.47, 21.568], [3.205, 10.195, 21.76], [4.947, 4.622, 23.589], [3.323, 1.287, 18.552], [4.796, 3.371, 19.42], [1.452, 7.428, 23.517], [7.174, 2.602, 18.766], [5.214, 6.846, 17.944], [1.177, 6.901, 18.162], [8.463, 7.433, 23.529], [6.702, 4.949, 21.775], [2.031, 9.678, 14.425], [8.451, 0.817, 22.052], [1.452, 6.056, 22.05], [0.85, 9.702, 16.12], [4.946, 2.179, 23.535], [9.966, 2.454, 18.66], [4.958, 7.429, 23.527], [8.452, 4.627, 23.586], [10.202, 4.943, 21.765], [4.98, 2.3, 16.484], [6.708, 8.726, 23.157], [10.198, 3.473, 23.157], [1.454, 9.87, 23.572], [6.105, 4.025, 15.613], [8.862, 5.664, 12.346], [6.859, 6.702, 14.893], [5.791, 3.137, 13.646], [8.515, 7.305, 16.943], [5.168, 7.075, 16.006], [3.14, 1.881, 15.622], [8.767, 4.41, 16.518], [2.194, 10.006, 17.558], [6.411, 5.144, 17.699], [3.534, 8.247, 15.452], [9.96, 2.118, 14.576]]}, "structure_after_r2SCAN": {"cell_angstrom": [10.5, 10.5, 29.0], "elements": "Si O Si O O O O O O Si O O O O Si Si O Si O Si O O O O Si O Si Si O O Si O O Si Si Si O O O Si O Si O O O Si Si Si Si O O O O O O O O O O O Si Si O O Si O O Si O O O O O O O Hf Hf O O Hf O O O Hf O O Hf O Hf O O Hf O Hf O O Hf Hf O O Hf O O Hf O O O O Hf Hf Hf O O O O O Hf O Hf O O O O O O O O Hf Hf O O O Hf Hf Hf O O O O O O Hf Hf O Ag Ag Ag O Ag O Ag Ag O O Ag Ag", "tags": "000101000011010100011110011110011111011001010010000110010001110111100011112121111121212121212111112212112121222211122122222112111221221212221222111111111111", "positions_angstrom": [[9.522, 5.212, 6.633], [1.116, 10.161, 7.844], [8.882, 2.516, 6.626], [1.65, 9.973, 11.925], [2.77, 6.05, 5.801], [8.206, 2.753, 12.7], [8.828, 3.955, 5.849], [6.67, 3.954, 9.199], [2.35, 8.626, 5.919], [1.227, 9.735, 6.254], [0.492, 7.945, 13.115], [9.728, 8.662, 15.361], [7.623, 1.512, 6.359], [4.54, 8.211, 10.342], [9.323, 7.994, 6.573], [3.392, 4.427, 9.375], [2.025, 3.406, 5.538], [4.542, 7.228, 9.084], [2.175, 1.933, 7.589], [2.83, 0.395, 11.313], [8.904, 1.406, 10.566], [0.826, 1.878, 9.722], [2.571, 1.946, 11.706], [5.944, 7.46, 8.265], [6.15, 8.318, 6.885], [4.233, 10.319, 11.832], [9.522, 8.007, 13.903], [10.416, 8.132, 9.55], [2.809, 0.272, 9.683], [8.635, 5.38, 8.001], [1.447, 2.0, 6.132], [7.377, 9.764, 10.82], [6.218, 2.161, 11.119], [7.179, 9.607, 12.449], [9.137, 2.775, 11.411], [1.458, 2.814, 10.92], [1.71, 0.561, 5.411], [4.258, 3.099, 9.631], [5.937, 8.543, 12.603], [3.375, 7.465, 6.369], [9.518, 6.581, 5.791], [6.634, 2.141, 12.739], [7.717, 8.217, 6.465], [4.277, 5.743, 9.693], [3.365, 7.484, 7.994], [2.111, 4.739, 6.514], [1.856, 8.818, 13.076], [8.258, 4.146, 8.976], [6.875, 0.624, 7.526], [3.033, 4.495, 7.81], [9.944, 7.774, 8.079], [6.842, 0.545, 13.073], [0.182, 3.034, 11.905], [5.924, 9.937, 6.978], [8.842, 2.826, 8.224], [9.868, 9.534, 10.042], [4.935, 7.755, 5.914], [0.576, 4.932, 7.013], [10.242, 9.147, 5.885], [11.184, 7.085, 10.361], [8.523, 10.469, 9.951], [5.797, 2.659, 9.666], [5.98, 1.523, 8.518], [8.969, 6.489, 13.814], [4.497, 8.703, 11.882], [8.928, 4.104, 10.45], [8.54, 9.003, 13.032], [1.67, 0.915, 8.741], [10.326, 1.927, 6.254], [8.086, 10.448, 8.371], [2.07, 4.193, 10.322], [3.231, 8.006, 12.634], [8.72, 4.584, 20.036], [4.796, 8.123, 18.872], [1.662, 4.108, 23.661], [1.538, 1.074, 18.209], [8.668, 5.552, 22.131], [6.894, -0.312, 17.983], [5.245, -0.193, 20.082], [10.518, 8.925, 19.694], [1.271, 0.952, 16.182], [1.596, 5.185, 20.059], [6.911, 1.717, 21.655], [10.552, 3.791, 19.56], [1.656, 1.664, 23.598], [10.131, 7.379, 18.573], [3.411, 2.96, 23.237], [1.51, 7.254, 16.394], [6.912, 2.967, 23.241], [10.668, 4.797, 17.878], [5.166, 9.358, 23.657], [3.451, 4.174, 19.613], [10.409, 6.96, 21.64], [3.355, 9.376, 19.448], [8.548, 1.771, 16.261], [1.479, -0.039, 20.01], [8.644, 0.848, 17.92], [5.456, 1.26, 18.332], [6.916, 9.687, 21.844], [8.668, 9.364, 23.655], [6.849, 3.904, 19.608], [3.416, 4.431, 21.845], [1.868, 7.916, 19.625], [6.77, 8.966, 19.567], [10.412, 9.686, 21.834], [5.265, 5.345, 20.014], [3.41, 1.71, 21.65], [10.337, 10.028, 17.893], [5.166, 0.301, 22.135], [10.416, 8.213, 23.223], [1.663, 0.298, 22.123], [10.404, 1.714, 21.644], [3.417, 5.506, 18.128], [2.005, 2.898, 19.033], [8.646, 9.849, 19.984], [8.664, 1.672, 23.607], [5.166, 5.549, 22.134], [7.163, 7.299, 18.625], [3.417, 8.212, 23.228], [6.926, 6.965, 21.649], [3.419, 6.958, 21.645], [3.418, 9.683, 21.837], [5.16, 4.11, 23.665], [3.527, 0.782, 18.625], [4.99, 2.893, 19.481], [1.665, 6.916, 23.593], [7.369, 2.121, 18.863], [5.451, 6.374, 18.004], [1.39, 6.43, 18.224], [8.675, 6.921, 23.606], [6.915, 4.437, 21.852], [2.108, 9.478, 14.502], [8.663, 0.305, 22.129], [1.665, 5.544, 22.127], [1.038, 9.246, 16.21], [5.158, 1.667, 23.611], [10.158, 2.006, 18.726], [5.171, 6.917, 23.604], [8.665, 4.115, 23.662], [10.414, 4.431, 21.841], [5.195, 1.883, 16.567], [6.921, 8.214, 23.233], [10.411, 2.961, 23.233], [1.666, 9.358, 23.648], [6.259, 3.684, 15.667], [10.16, 5.804, 11.996], [7.118, 6.289, 14.802], [5.721, 2.994, 13.658], [8.674, 6.836, 16.956], [5.478, 6.569, 16.035], [3.344, 1.438, 15.72], [8.879, 4.005, 16.645], [2.363, 9.492, 17.648], [6.666, 4.68, 17.812], [3.57, 7.168, 15.664], [10.178, 1.818, 14.837]]}, "run_times": ["melt and quench of 2 cells with the learned potential PET-MAD, 64 runs (156 atoms): 2,082 to 5,046 s each on 4 vCPUs (AMD EPYC, Intel Xeon).", "r²SCAN relaxation, 124 runs (156 atoms): 103 to 966 s each on 16 vCPUs (AMD EPYC, Intel Xeon).", "HSE06 single point, 4 runs (156 atoms): 426 to 676 s each on 16 vCPUs (AMD EPYC, Intel Xeon)."]}